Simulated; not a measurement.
{"material": "amorphous B₇₇N₂₃ at 2.169 g/cm³", "family": "covalent amorphous films", "design": {"base": "B", "second": "N", "second_percent": 23, "third": null, "third_percent": 0, "fourth": null, "fourth_percent": 0, "packing": 74}, "nominal_atomic_percent": {"B": 77.0, "N": 23.0}, "method": "One cell of this glass, which learned potentials quenched from the melt and DFT then relaxed. One cell's values scatter about the glass's. Springs hindered gas molecules from forming while it was hot, and where there is Si they also hinder any O from bonding to C or H. The density is an input. So fast a quench leaves far more dangling bonds than a real film has, and the composition may really crystallise or unmix. VASP then calculated the cells in r²SCAN+rVV10 at one k-point, without spin. A cell counts as relaxed if no force is over 0.15 eV/Å. A learned potential proposes how the ions follow a strain or a field, and directions in which it slides are pinned. That can leave one cell's modulus a fifth too high. The moduli are Voigt's averages, an upper bound. Neighbours are counted within 0.4 Å of the sum of their covalent radii but not across four-membered rings, and their means are over the atoms other than hydrogen. The mean bond length averages each kind of bond's median, and leaves out bonds to hydrogen. The formation energy is from the elements' crystals and molecules, whose runs had their own cutoff and k-meshes, with no correction. The electrons' responses are plain r²SCAN's. The spectrum is of independent electrons on a finer mesh, with the empty bands raised by HSE06's shift. The index is at 633 nm, from ε∞ in a finite field, with that spectrum's dispersion. A defect's absorption can pull a cell's index below √ε∞.", "check_against_measurements": {"summary": "Against measurements on deposited films, at their measured densities, this method's mean error, and its root-mean-square error in a change, were: Young's modulus 15% high and 31% (9 cases, and 4 with no value); index 31% high and 76% (10 cases, and 7 with no value); dielectric constant κ 4% low and 23% (13 cases, and 1 with no value). Over amorphous materials of all sorts, they were 1% high and 2% for 50 bond lengths, and 1% high and 13% for 53 coordination numbers. The index did no better than predicting no change. No formation energy or thermal conductivity was compared.", "properties": {"Young's modulus": {"bar": "missed, with an error in a change of 31%, against a bar of 22% and 143% for predicting no change", "least_change_taken_as_resolved": "37%"}, "dielectric constant κ": {"bar": "missed, with an error in a change of 23%, against a bar of 15% and 40% for predicting no change", "least_change_taken_as_resolved": "27%"}, "mean bond length": {"bar": "missed, with an error in a change of 2.7% among films, against a bar of 2% and 22% for predicting no change", "least_change_taken_as_resolved": "4%"}, "mean coordination number": {"bar": "missed, with an error in a change of 13% (15% among films), against a bar of 10% and 69% for predicting no change", "least_change_taken_as_resolved": "17%"}}, "failed": {"refractive index": "an error in a change of 76%, against a bar of 3.5% and 18% for predicting no change"}}, "atoms_in_the_cell": {"B": 77, "N": 23}, "density_g_per_cm3": 2.169, "youngs_modulus_gpa": 224.843, "mean_coordination": 4.4, "mean_bond_length_angstrom": 1.67, "formation_energy_ev_per_atom": -0.259, "pressure_gpa": -0.507, "bulk_modulus_gpa": 130.563, "shear_modulus_gpa": 92.682, "hse06_gap_between_levels_at_gamma_ev": 0.834, "failures": ["It gave no response to a field. The electrons didn't reach self-consistency."], "structure_from_the_learned_potential": {"cubic_cell_side_angstrom": 9.597, "positions_angstrom": {"B": [[3.38, 6.233, 3.58], [0.321, 3.753, 5.759], [8.675, 4.317, 3.219], [4.406, 3.869, 3.912], [8.023, 0.83, 6.226], [9.396, 6.048, 7.508], [2.09, 4.483, 4.672], [7.667, 7.039, 0.823], [9.043, 0.549, 2.647], [2.078, 6.906, 7.877], [7.006, 2.106, 5.383], [4.806, 1.867, 7.363], [6.993, 7.953, 8.112], [3.139, 0.525, 0.054], [7.756, 8.906, 2.803], [4.14, 1.514, 1.279], [5.901, 0.726, 8.226], [6.012, 6.083, 9.452], [5.561, 8.604, 1.271], [6.006, 4.19, 3.55], [7.625, 3.265, 2.5], [9.547, 0.052, 5.651], [5.972, 9.326, 2.743], [5.4, 1.46, 5.435], [3.35, 0.974, 3.066], [5.205, 3.683, 0.271], [7.662, 1.095, 7.932], [0.117, 8.478, 1.744], [2.47, 1.013, 6.282], [7.719, 2.453, 6.896], [8.575, 7.377, 2.273], [7.342, 3.426, 4.24], [6.752, 8.733, 4.187], [4.225, 0.22, 8.276], [2.804, 9.033, 6.772], [8.446, 9.508, 4.278], [0.482, 8.21, 6.396], [4.265, 2.136, 4.146], [8.918, 6.187, 3.581], [8.54, 3.918, 6.826], [2.192, 1.309, 1.756], [8.503, 4.735, 4.877], [4.506, 8.372, 2.923], [3.887, 2.02, 5.79], [8.6, 1.431, 0.515], [8.975, 8.902, 9.243], [8.651, 6.494, 5.212], [3.0, 1.412, 8.116], [0.335, 3.012, 1.018], [4.906, 0.142, 0.238], [6.557, 0.185, 5.461], [0.525, 0.316, 4.068], [6.911, 9.315, 7.126], [1.112, 1.344, 5.316], [1.1, 0.011, 2.527], [5.915, 0.974, 1.484], [7.938, 7.589, 3.912], [1.74, 9.441, 0.65], [2.928, 2.661, 7.117], [7.013, 2.261, 1.123], [7.379, 4.849, 1.821], [8.672, 2.094, 1.885], [1.298, 2.919, 4.643], [8.395, 4.727, 9.199], [5.1, 1.263, 2.907], [1.984, 3.765, 6.201], [0.987, 6.019, 3.837], [2.062, 8.398, 3.354], [6.416, 2.379, 8.182], [2.586, 1.768, 4.584], [0.565, 4.245, 3.958], [3.63, 5.463, 9.179], [5.287, 0.086, 6.665], [2.783, 3.473, 0.801], [1.181, 4.974, 9.271], [5.599, 6.432, 2.297], [4.572, 7.369, 7.85]], "N": [[7.467, 5.484, 0.444], [9.246, 6.981, 6.403], [0.062, 4.164, 0.164], [0.988, 6.056, 8.307], [0.61, 8.683, 0.34], [4.484, 6.941, 3.016], [3.422, 6.62, 8.313], [4.123, 2.959, 0.894], [1.785, 8.045, 7.012], [3.387, 4.837, 3.994], [8.66, 0.706, 8.958], [8.427, 4.983, 7.761], [1.702, 2.644, 1.295], [4.958, 5.051, 9.495], [6.09, 7.194, 1.126], [3.335, 9.082, 3.307], [2.069, 6.936, 3.633], [4.222, 8.679, 7.138], [6.508, 3.05, 9.521], [6.259, 5.256, 2.603], [7.992, 7.87, 9.158], [2.516, 4.71, 0.108], [5.905, 7.011, 8.239]]}}, "structure_relaxed_by_dft": {"cubic_cell_side_angstrom": 9.597, "positions_angstrom": {"B": [[3.386, 6.273, 3.549], [0.375, 3.695, 5.823], [8.66, 4.285, 3.29], [4.434, 3.862, 3.896], [8.06, 0.822, 6.274], [9.348, 6.05, 7.5], [2.067, 4.38, 4.032], [7.679, 7.058, 0.809], [8.992, 0.584, 2.638], [2.039, 6.889, 7.893], [7.256, 1.846, 5.073], [4.722, 1.864, 7.486], [6.954, 7.975, 8.108], [3.15, 0.531, 0.129], [7.772, 8.948, 2.895], [4.199, 1.552, 1.338], [5.896, 0.798, 8.226], [6.001, 6.094, 9.447], [5.608, 8.63, 1.313], [6.009, 4.245, 3.617], [7.674, 3.285, 2.432], [9.551, 0.098, 5.682], [5.975, 9.34, 2.831], [5.607, 1.37, 4.774], [3.339, 1.014, 3.079], [5.206, 3.715, 0.279], [7.613, 1.12, 7.925], [0.188, 8.48, 1.795], [2.549, 0.967, 6.322], [7.619, 2.473, 6.752], [8.601, 7.393, 2.241], [7.343, 3.421, 4.195], [6.888, 8.664, 4.237], [4.261, 0.171, 8.386], [2.767, 8.992, 6.831], [8.28, 0.391, 4.366], [0.454, 8.202, 6.364], [4.269, 2.186, 4.165], [8.942, 6.127, 3.601], [8.427, 3.989, 6.701], [2.138, 1.372, 1.889], [8.344, 4.761, 4.877], [4.507, 8.417, 3.061], [4.178, 1.572, 5.848], [8.616, 1.448, 0.43], [8.98, 8.912, 9.221], [8.558, 6.491, 5.216], [3.077, 1.409, 8.284], [0.334, 3.031, 1.021], [4.942, 0.185, 0.33], [6.598, 0.105, 5.459], [0.419, 0.456, 4.121], [6.832, 9.362, 7.119], [1.193, 1.37, 5.371], [1.062, 0.062, 2.61], [5.933, 1.028, 1.533], [7.923, 7.459, 3.811], [1.736, 9.486, 0.666], [3.142, 2.511, 7.116], [7.045, 2.272, 1.094], [7.283, 4.803, 1.753], [8.685, 2.093, 1.815], [1.431, 2.985, 4.719], [8.336, 4.682, 9.167], [5.11, 1.244, 3.011], [1.864, 3.288, 6.401], [0.989, 6.004, 3.752], [2.04, 8.411, 3.332], [6.427, 2.412, 8.15], [2.682, 1.749, 4.69], [0.498, 4.18, 4.028], [3.602, 5.468, 9.199], [5.145, 0.17, 6.596], [2.784, 3.496, 0.84], [1.148, 4.952, 9.25], [5.619, 6.467, 2.339], [4.548, 7.365, 7.894]], "N": [[7.446, 5.504, 0.433], [9.194, 6.995, 6.388], [0.028, 4.142, 0.131], [0.949, 6.039, 8.297], [0.594, 8.735, 0.376], [4.519, 6.986, 3.104], [3.389, 6.622, 8.338], [4.137, 2.989, 0.939], [1.752, 8.018, 7.015], [3.371, 4.834, 3.842], [8.682, 0.718, 8.884], [8.381, 4.987, 7.736], [1.698, 2.688, 1.361], [4.94, 5.081, 9.526], [6.088, 7.234, 1.171], [3.31, 9.112, 3.362], [2.073, 6.944, 3.614], [4.196, 8.688, 7.226], [6.52, 3.107, 9.475], [6.248, 5.265, 2.624], [7.972, 7.898, 9.139], [2.49, 4.702, 0.108], [5.883, 7.017, 8.253]]}}, "run_times": ["melt and quenches on learned NEPs in LAMMPS, and an anneal on PET-MAD-S 1.6, 6 runs (100 atoms): 3,589 to 3,844 s each on 4 vCPUs (AMD EPYC).", "r²SCAN+rVV10 relaxation in VASP, 6 runs (100 atoms): 302 to 1,402 s each on 16 vCPUs (AMD EPYC, Intel Xeon).", "r²SCAN response to a field in VASP, 3 runs (100 atoms): 595 to 2,647 s each on 16 vCPUs (AMD EPYC).", "a step, with no result: 2,351 s on 16 vCPUs (AMD EPYC).", "r²SCAN+rVV10 elastic constants in VASP, 5 runs (100 atoms): 580 to 1,482 s each on 16 vCPUs (AMD EPYC, Intel Xeon).", "HSE06 levels in VASP, 4 runs (100 atoms): 34 to 73 s each on 16 vCPUs (AMD EPYC, Intel Xeon).", "r²SCAN optical spectrum in VASP, 4 runs (100 atoms): 137 to 142 s each on 16 vCPUs (AMD EPYC).", "r²SCAN response to a field in VASP, with no result: 2,673 s on 16 vCPUs (Intel Xeon).", "r²SCAN+rVV10 force constants in VASP, with no result: 221 s on 16 vCPUs (Intel Xeon).", "r²SCAN+rVV10 force constants in VASP (100 atoms): 392 s on 16 vCPUs (AMD EPYC).", "r²SCAN+rVV10 elastic constants in VASP, with no result: 230 s on 16 vCPUs (AMD EPYC)."]}